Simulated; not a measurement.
{"film": "amorphous In–Ga–Zn oxide (In:Ga:Zn = 1:1:4)", "defect": "an oxygen vacancy", "method": "Plane-wave PAW DFT in VASP 6.6.1, with the potentials In_d, Ga_d_GW, Zn, O and H, at 450 eV, in a periodic amorphous cell of about 72 metal atoms, made self-consistent at the one k-point (¼, ¼, ¼). Each run begins with a rough one in PBEsol, which in a charged cell gives a BRMIX warning, as it starts from neutral atoms. Every run is a single point at a structure that r²SCAN relaxed in our DFT code, in a cell that a learned potential had quenched. A defect's structure is a minimum from a search about one site. It needn't be the lowest there, nor its charge the stable one. The cell has one defect for about 100 O, and a uniform background cancels any charge. Its O are matched to the perfect film's by the least movement, which also names any vacant site, and a distance from the defect is from the nearest of that site and its H. r²SCAN and LAK are meta-GGAs, and HSE06 is a screened hybrid. A hyperfine coupling, as ESR or ENDOR sees it, is between the cell's one unpaired electron and a nucleus, with the atoms at rest, scalar relativity and no spin–orbit coupling. It has an isotropic (Fermi contact) part and a dipolar one, and its principal values include both. The core's polarisation is included for O, and left out for the metals. The nuclear g-factors are 5.586 for ¹H, −0.758 for ¹⁷O, 1.231 for ¹¹⁵In, 1.344 for ⁶⁹Ga and 0.350 for ⁶⁷Zn, from PySCF's table. An atom's spin is that within its own sphere, so the atoms' spins add up to less than one, and H's small sphere holds only about 37% of a neutral H atom's. The spread is the share of the atoms over which the spin lies, by the participation ratio of their spins' sizes. The pattern's standard deviation is that in field of all the ESR lines together, resolved splittings included, from the couplings of all the cell's In, Ga and H, taken as those isotopes, over all directions, at a g of 2 and in a much greater field. It isn't one line's width, and where one nucleus gives most of it, ESR may see separate lines. In, Ga and Zn count as bonded to O within 2.65, 2.35 and 2.5 Å, and to H within 2.45, 2.2 and 2.25, and H to O within 1.3.", "film's_making": "The film is modelled by 6 cubic, periodic and stoichiometric cells of 156 atoms, with no surface and no hydrogen of their own. A learned potential cooled each from a melt, at 10 K/ps from 1,900 to 700 K, at no pressure. 2 more of this film's cells were dropped for beginning to crystallise. r²SCAN relaxed the cells to zero pressure, though a cube keeps a shear stress of about 1 GPa, and aged them: it put a vacancy (neutral, and +2) or a proton at each O, or a hydride beside each metal atom, relaxed, undid that and relaxed again, and kept any form that was over 0.04 eV lower with no O–O or metal–metal bond. A wider search can still find lower ones. A sputtered or ALD film isn't made so, and its structure may differ.", "known_errors": "Such a form is almost never the stable one, and many sites have none. Of about 2,100, 99% lay over the mean of the two neighbouring charges in HSE06, and a neutral H atom by 1.7 to 3.2 eV. In eight small radicals in r²SCAN, each element's largest principal values were on average within 3% of those of PySCF with all electrons. In another, whose spin lies in a p orbital of O, r²SCAN's isotropic part there was 50% too large, and HSE06's 4%. At a Zn with spin in its d shell, the core's term that is left out can exceed the isotropic coupling. In six defects' cells in r²SCAN, four k-points moved the largest isotropic coupling by at most 3%, though in three the gap closed, so a larger cell, which wasn't tried, might not hold the electron so. LAK's and HSE06's values are at r²SCAN's structure, and would differ at their own. No second code has repeated a film.", "lab_check": "Against the largest principal values at ten nuclei, of interstitial Zn in ZnSe, H in CaF₂, muonium in MgO and the radicals ZnH, GaO and InO, HSE06's median miss was 5%, with eight within 30%, which passes our bars of 15% and three quarters. r²SCAN's was 5%, and LAK's 6%. But the only Ga and In among them, in GaO and InO, were 46 and 68% too small in HSE06, 30 and 44% in r²SCAN, and 10 and 12% in LAK. We found no measured coupling of a vacancy, or in a film.", "series": "Hyperfine couplings: oxygen vacancies in amorphous In–Ga–Zn oxide (In:Ga:Zn = 1:1:4)", "cell": {"name": "cell 3, site 113", "atoms_with_no_defect": "In12 Ga12 Zn48 O84", "side_Å": 12.46, "film's_density_g/cm³": 5.7}, "charge": "+1", "metals_about_the_vacant_site_in_the_perfect_film": "GaZn3", "atoms_within_4_Å_of_the_defect_or_described_below,_by_their_numbers_in_this_cell,_xyz_in_Å": "the vacant site: 0.00 0.00 0.00; Ga 13: -1.41 0.29 -0.82; Zn 41: 1.33 0.06 -1.07; Zn 65: 1.19 0.29 1.84; O 121: 1.28 -1.51 1.26; Zn 40: -0.51 -2.06 1.48; O 134: 2.55 0.68 0.35; O 78: -2.25 1.56 0.38; O 84: -0.59 1.29 2.39; Zn 64: -0.67 2.70 0.75; O 82: 1.45 -1.44 -2.13; O 72: 1.44 2.00 -1.65; O 152: -2.13 -1.04 1.84; O 87: -0.92 -2.85 -0.36; O 108: -1.56 1.63 -2.16; O 124: -2.87 -0.79 -1.09; Zn 54: 0.80 -3.03 -1.22; Ga 22: -2.41 0.74 2.29; Zn 43: 2.31 2.63 0.07; O 81: 1.09 3.17 1.45; Zn 51: -3.34 -1.81 0.61; Zn 57: -2.32 -2.58 -1.78; In 9: -3.50 2.23 -1.31; In 7: -0.07 3.14 -2.51", "electrons": "one more than O²⁻, OH⁻, H⁻ and H₂ need", "spin's_spread": {"r²SCAN": 0.042, "LAK": 0.04, "HSE06": 0.035}, "atom_with_the_most_spin_in_its_sphere": {"r²SCAN": "Ga 13", "LAK": "Ga 13", "HSE06": "Ga 13"}, "nuclei,_which_are_any_H_and_the_atoms_with_the_most_spin_or_contact_density": [{"nucleus": "⁶⁹Ga of atom 13", "neighbours": "O at 1.84, 1.90 and 1.94 Å; nearest metal Zn at 2.76 Å", "from_the_defect_Å": 1.66, "in_the_perfect_film": "O at 1.78, 1.82, 1.89 and 1.92 Å; nearest metal In at 2.88 Å", "moved_from_there_Å": 0.29, "spin_in_s,_p_and_d": {"r²SCAN": "0.122 0.126 0.000", "LAK": "0.129 0.128 -0.002", "HSE06": "0.130 0.132 0.003"}, "isotropic_coupling_MHz": {"r²SCAN": 2328, "LAK": 2506, "HSE06": 2468}, "principal_values_MHz": {"r²SCAN": [2251, 2253, 2481], "LAK": [2423, 2424, 2670], "HSE06": [2385, 2387, 2631]}}, {"nucleus": "¹⁷O of atom 82", "neighbours_(and_how_many_O_each_metal_has)": "Zn at 1.84 Å (3 O), Zn at 1.94 Å (4 O), Zn at 1.95 Å (4 O)", "from_the_defect_Å": 2.95, "in_the_perfect_film": "Zn at 1.89 Å (4 O), Zn at 1.95 Å (4 O), Zn at 2.02 Å (4 O), Zn at 2.19 Å (6 O)", "moved_from_there_Å": 0.33, "spin_in_s,_p_and_d": {"r²SCAN": "0.003 0.075 0.000", "LAK": "0.003 0.074 0.000", "HSE06": "0.003 0.066 0.000"}, "isotropic_coupling_MHz": {"r²SCAN": -20.8, "HSE06": -18.6}, "principal_values_MHz": {"r²SCAN": [-6.2, -6.5, -49.6], "LAK": [-10.8, -11.0, -50.8], "HSE06": [-5.6, -5.9, -44.2]}}, {"nucleus": "⁶⁷Zn of atom 41", "neighbours": "O at 1.84, 1.98 and 2.02 Å; nearest metal Ga at 2.76 Å", "from_the_defect_Å": 1.71, "in_the_perfect_film": "O at 1.89, 1.98, 2.01 and 2.04 Å; nearest metal Zn at 2.83 Å", "moved_from_there_Å": 0.32, "spin_in_s,_p_and_d": {"r²SCAN": "0.001 0.026 0.031", "LAK": "0.000 0.027 0.029", "HSE06": "0.004 0.029 0.025"}, "isotropic_coupling_MHz": {"r²SCAN": 2.0, "LAK": -3.8, "HSE06": 13.1}, "principal_values_MHz": {"r²SCAN": [-1.9, -9.5, 17.4], "LAK": [-8.2, 12.4, -15.7], "HSE06": [2.1, 8.4, 28.8]}}, {"nucleus": "¹⁷O of atom 78", "neighbours_(and_how_many_O_each_metal_has)": "Ga at 1.94 Å (3 O), Zn at 1.98 Å (4 O), Ga at 2.08 Å (5 O), In at 2.22 Å (5 O)", "from_the_defect_Å": 2.76, "in_the_perfect_film": "Ga at 1.89 Å (4 O), Zn at 2.03 Å (4 O), Ga at 2.15 Å (5 O), In at 2.17 Å (5 O)", "moved_from_there_Å": 0.31, "spin_in_s,_p_and_d": {"r²SCAN": "0.003 0.045 0.000", "LAK": "0.003 0.048 0.000", "HSE06": "0.003 0.048 0.000"}, "isotropic_coupling_MHz": {"r²SCAN": -24.5, "LAK": -26.3, "HSE06": -25.0}, "principal_values_MHz": {"r²SCAN": [-15.1, -15.3, -42.9], "LAK": [-17.0, -17.4, -44.7], "HSE06": [-15.0, -15.2, -44.6]}}, {"nucleus": "¹¹⁵In of atom 9", "neighbours": "O at 2.01, 2.09, 2.17, 2.20 and 2.22 Å; nearest metal Zn at 2.67 Å", "from_the_defect_Å": 4.36, "in_the_perfect_film": "O at 2.00, 2.06, 2.17, 2.17 and 2.29 Å; nearest metal Zn at 2.67 Å", "moved_from_there_Å": 0.19, "spin_in_s,_p_and_d": {"r²SCAN": "0.001 0.000 0.000", "LAK": "0.001 0.000 0.000", "HSE06": "0.001 0.000 0.000"}, "isotropic_coupling_MHz": {"r²SCAN": 40.5, "LAK": 31.1, "HSE06": 36.7}, "principal_values_MHz": {"r²SCAN": [39.3, 39.5, 42.8], "LAK": [29.9, 30.4, 33.0], "HSE06": [35.3, 35.5, 39.2]}}, {"nucleus": "¹¹⁵In of atom 7", "neighbours": "O at 2.08, 2.14, 2.14, 2.15 and 2.21 Å; nearest metal Zn at 3.12 Å", "from_the_defect_Å": 4.02, "in_the_perfect_film": "O at 2.05, 2.10, 2.12, 2.14 and 2.23 Å; nearest metal Zn at 2.95 Å", "moved_from_there_Å": 0.35, "spin_in_s,_p_and_d": {"r²SCAN": "-0.001 -0.001 0.001", "LAK": "-0.001 -0.001 0.001", "HSE06": "-0.001 -0.001 0.001"}, "isotropic_coupling_MHz": {"r²SCAN": -18.1, "LAK": -22.8, "HSE06": -15.5}, "principal_values_MHz": {"r²SCAN": [-17.7, -18.2, -18.5], "LAK": [-22.3, -22.7, -23.3], "HSE06": [-15.1, -15.5, -15.7]}}], "ESR_pattern's_standard_deviation_mT": {"whole": {"r²SCAN": 93.2, "LAK": 100.3, "HSE06": 98.8}, "without_the_nucleus_that_adds_most": {"r²SCAN": 5.1, "LAK": 4.4, "HSE06": 4.6}}, "run_times": ["r²SCAN single point with spin, and hyperfine couplings, in VASP (155 atoms): 2,042 s on 16 vCPUs (AMD EPYC).", "LAK single point with spin, and hyperfine couplings, in VASP (155 atoms): 2,106 s on 16 vCPUs (AMD EPYC).", "HSE06 single point with spin, and hyperfine couplings, in VASP (155 atoms): 2,205 s on 32 vCPUs (Intel Xeon)."]}